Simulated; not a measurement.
{"formula": "YCu9Sn2", "space_group": "P4/mbm", "property": "optical response and colour of a metal", "method": {"name": "r²SCAN", "program": "dft", "known_error": "In our tests on 21 metals, its reflectance near 633 nm missed the measured one by 4 percentage points in the median, but by 19 to 28 in copper, TiN and AuAl₂, and in an earlier test by 38 in VN."}, "notes": ["The spectrum is that of independent particles, without local fields or spin–orbit coupling. The free electrons' damping isn't calculated, but taken as 0.1 eV. The transitions between bands are smeared by 0.1 eV, and their lifetimes, which would smooth peaks and dips, are left out.", "A reflectance is a flat surface's at normal incidence, and the colour is that of its mirror reflection in daylight. They and ε are means over polarisations. The film is free-standing and has that mean ε, and the sunlight is AM1.5G. The sphere is far smaller than the wavelength, and a value for a range is a mean over photon energy.", "r²SCAN puts the filled d bands of Cu too high, so any transitions from them begin too low, in a true metal by some tenths of an eV.", "The lowest plasmon is taken as the first energy at which ε₁ rises through zero with an ε₂ under 2, or under 5 if that zero is sharp. The strongest peak of energy loss can lie far higher. Over 8 eV ε₁ often grazes zero, so the plasmon can be many eV wide, and another zero could have counted. Its energy hasn't been tested against measurement.", "The remaining notes are on the crystal's structure and ground state.", "r²SCAN puts grey tin, the reference for Sn, about 0.1 eV per atom too far below white tin, the metal (against the real difference in Mehl et al., arXiv:2010.07168). So a metal's formation energy can be about 0.1 eV too high for each Sn atom, as our fit to measured intermetallics also finds, with a wide scatter. That changes its energy above the hull only where elemental Sn is a competing phase."], "structure": {"cell": {"a": 8.365, "c": 4.964}, "sites": [["Y", "2a", 0, 0, 0], ["Cu", "2c", 0, 0.5, 0.5], ["Cu", "8j", 0.0664, 0.203, 0.5], ["Cu", "8k", 0.172, 0.672, 0.246], ["Sn", "4g", 0.3705, 0.8705, 0]], "relaxed_in": "r²SCAN", "starting_structure": "a calculated one from the Alexandria database"}, "values": {"unscreened_plasma_energy_of_free_electrons_eV": 3.13, "least_unscreened_plasma_energy_over_polarisations_eV": 3.05, "polarisation_of_plasmon_and_onset": "none, as they are those of the mean ε", "lowest_plasmon_eV": 14.11, "interband_onset_eV": null, "reflectance_percent": {"450 nm": 62, "550 nm": 63, "633 nm": 65, "650 nm": 65}, "permittivity_at_633_nm": {"ε1": -7.9, "ε2": 25}, "interband_ε2": {"0.5 eV": 100, "0.75 eV": 80, "1 eV": 64, "1.25 eV": 39, "1.5 eV": 35, "2 eV": 24, "3 eV": 12, "5 eV": 7.4}, "plasmonic_quality_−ε1/ε2_at_633_nm": 0.32, "colour_CIELAB": {"L*": 84, "a*": 0, "b*": 1, "C*": 1}, "sunlight_absorbed_by_an_opaque_piece_percent": 33, "daylight_through_a_10_nm_film_percent": 18, "width_of_hyperbolic_range_eV": 0.0, "absorption_of_a_small_sphere_in_water_um2_per_um3": {"400 to 700 nm": 15, "700 to 1350 nm": 3.7}, "mean_interband_ε2_from_800_to_2500_nm": 61}, "ground_state": {"method": "r²SCAN", "program": "dft", "energy_above_hull_meV_per_atom": 19, "magnetic_order": "none"}, "notes_on_the_results": {"notes": ["The free electrons' plasma energy is 3.13 eV (3.1 across c and 3.3 along c). The mean ε₁ first rises through zero at 0.32 eV, but with an ε₂ of 127 that is too damped to count as a plasmon. The lowest zero that is sharp, or has little loss, is the plasmon at 14.11 eV.", "The mean ε₂ of the transitions between bands is already over 1 at 0.3 eV, the lowest energy that is looked at, so no onset is given. A clear window, in which it stays under 1 just above the plasmon, is looked for only where the plasmon lies under 5 eV.", "At 633 nm, depending on the polarisation, it reflects 66% across c and 61% along c, a contrast of 5 points.", "The absorption of a small sphere of it in water has no strong, clear peak between 0.5 and 5 eV, but rises to 71 μm² per μm³ by 5 eV. The sphere's plasmon needs ε₁ near −3.5 and a small ε₂.", "From 0.32 eV to 0.90 eV, ε₁ is negative for one polarisation and positive for another. But to count as hyperbolic it has to be larger in size than ε₂ in both, and no such range is 0.05 eV wide. Within that stretch it comes nearest at 0.56 eV, where ε is 34 + 91i across c and −46 + 119i along c."]}, "run_times": {"this_property": ["r²SCAN single point with independent-particle optics (24 atoms, 180 k-points, 45-point k-mesh for the optics, 328 bands, k·p interpolation between the k-points): 7.4 min on 4 vCPUs (Intel Xeon)."]}}